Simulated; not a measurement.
{"formula": "AgCo2Br6", "space_group": "C2/c", "property": "relaxed structure and formation energy", "method": {"name": "r²SCAN+U+rVV10 (U = 2.3 eV on Co)", "program": "dft", "known_error": "On oxides and halides with a U in our tests, it missed measured formation enthalpies by 0.03 eV per atom and volumes by 2% on average. Its competing phases and elements may have used any of our builds. Put on one zero, their energies agreed within 0.13 meV per atom in nine of ten, but about one magnetic run in fifty ended in another state."}, "notes": ["A learned potential took the relaxation's first steps, and DFT finished it. No distortion of lower symmetry was looked for, except any that an order of spins or orbitals brings, so the crystal may be unstable against one.", "The hull is built from a list of measured and predicted phases of these elements, in the same method. Most of those were relaxed by a learned potential and then loosely by DFT, which in a few left the potential's cell as it was.", "The energies of the metals with a U, and of O₂, F₂ and Cl₂, each have a shift that is fitted to measured formation enthalpies.", "A label such as Br1 counts that element's sites, in the structure's order.", "The formation energy is relative to fcc Ag, Co's fitted energy and solid Br₂.", "Our list of phases has no other structure of this formula, so none was compared.", "In our tests on five chlorides and bromides, the gap in r²SCAN with a U was up to 1.5 eV too narrow.", "r²SCAN+U+rVV10 can choose the wrong magnetic order, or give one to a crystal that really has none."], "caution": "Some of these results are doubtful; see the notes after them.", "values": {"formation_energy_eV_per_atom": -0.491, "energy_above_hull_meV_per_atom": 65, "band_gap_eV": 0.29, "gap_is_direct": false, "least_direct_gap_eV": 0.33, "density_g_per_cm3": 4.7, "volume_Å3_per_atom": 27.68, "magnetic_order": "antiferromagnetic", "kind_of_order_is_decided_in_this_method": true, "net_moment_μB_per_formula_unit": 0.0, "dimensions_of_bonding": 3, "is_polar": false, "nearest_neighbours_Å": {"Co–Br": 2.41, "Ag–Br": 2.6}, "neighbours": {"Ag": "6 Br (2 at 2.60, 2 at 2.66 and 2 at 3.04 Å) [AgBr₆ octahedron, uneven bonds, angles 83 to 96°]", "Co": "4 Br (2 at 2.41, 1 at 2.42 and 1 at 2.43 Å) [CoBr₄ tetrahedron, angles 105 to 115°]", "Br1": "1 Co at 2.41 Å and 2 Ag at 2.66 and 3.04 Å", "Br2": "1 Co at 2.41 Å and 1 Ag at 2.60 Å (Co–Br–Ag 121°)", "Br3": "2 Co at 2.42 and 2.43 Å (108° apart)"}, "shortest_distances_of_other_pairs_Å": {"Co–Co": 3.93}, "lowest_mixture_of_other_formulas": [{"formula": "CoBr2", "space_group": "P-3m1", "share_of_atoms": 0.667, "formation_energy_eV_per_atom": -0.679, "structure_is_from": "the Materials Project"}, {"formula": "Ag3Br4", "space_group": "C2/m", "share_of_atoms": 0.259, "formation_energy_eV_per_atom": -0.397, "structure_is_by_analogy": true}, {"formula": "Br2", "share_of_atoms": 0.074}], "energy_above_that_mixture_meV_per_atom": 65}, "structure": {"cell": {"a": 12.609, "b": 11.254, "c": 7.053, "beta": 95.34}, "sites": [["Ag", "4e", 0, 0.0978, 0.25], ["Co", "8f", 0.188, 0.4234, 0.3063], ["Br", "8f", 0.12, 0.0797, 0.643], ["Br", "8f", 0.1284, 0.2524, 0.12], ["Br", "8f", 0.1221, 0.4084, 0.618]], "relaxed_in": "r²SCAN+U+rVV10 (U = 2.3 eV on Co)", "before_relaxation": {"source": "a calculated one from the Alexandria database", "space_group": "C2/c", "cell": {"a": 13.431, "b": 12.336, "c": 6.924, "beta": 104.27}, "sites": [["Ag", "4e", 0, 0.1171, 0.25], ["Co", "8f", 0.2034, 0.4179, 0.2942], ["Br", "8f", 0.1162, 0.0807, 0.6318], ["Br", "8f", 0.1299, 0.2643, 0.1239], ["Br", "8f", 0.1418, 0.4272, 0.5925]]}}, "notes_on_the_results": {"notes": ["Through its 6 Br, Ag shares edges with 2 Ag, and corners with 6 Co. Through its 4 Br, Co shares corners with 3 Ag and 2 Co (Co–Br–Co 108°).", "Occupations of the d shells' natural orbitals, out of 1 for each spin, with U = 2.3 eV on Co: Co, majority 1.00 × 3, 0.99 × 2 and minority 0.99 × 2, 0.13, 0.12, 0.11.", "The electrons with a U may settle in several states, and this is the lowest that a search found in this cell.", "The band gap is indirect, from the zone-boundary point k = (0, 0, 0.5) to a point near k = (0.12, 0.38, −0.38). At their nearest, the two edges' k-points lie 0.25 Å⁻¹ apart. The least direct gap lies at the zone-boundary point k = (0, 0, 0.5). Here k is in the reciprocal axes of the conventional cell."]}, "run_times": {"relaxation_and_ground_state": ["The learned potential PET-OMat, first guess at the structure, which DFT may not use (18 atoms): 9 s on 4 vCPUs (AMD EPYC).", "r²SCAN+U+rVV10 single point, 23 runs (spin-polarised): from 13 s (18 atoms, 24 k-points) to 2.5 min (36 atoms, 24 k-points, light settings) on 16 vCPUs (Intel Xeon), summing to 14 min.", "r²SCAN+U+rVV10 single point, 3 runs (18 atoms, light settings): from 23 s to 32 s (both of those: 12 k-points, spin-polarised) on 4 vCPUs (Intel Xeon), summing to 82 s.", "r²SCAN+U+rVV10 search for the lowest filling of the orbitals, 2 runs (18 atoms, 9 k-points, spin-polarised, light settings): 89 s to 7.0 min each on 4 vCPUs (Intel Xeon).", "r²SCAN+U+rVV10 relaxation, 2 runs (18 atoms, spin-polarised): 26 s (36 k-points, 2 steps) and 69 s (75 k-points, 10 steps) on 16 vCPUs (Intel Xeon).", "r²SCAN+U+rVV10 single point with band energies, 2 runs (18 atoms, 90 k-points, spin-polarised): 71 s (bands at 49 k-points) and 1.9 min (bands at 80 k-points) on 16 vCPUs (Intel Xeon).", "Together these used 5.5 vCPU-hours."]}}